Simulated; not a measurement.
{"material": "amorphous SiO₂/largely crystalline HfO₂ with an oxide layer of 75% Nb and 25% Sr", "family": "dipole layers between amorphous silica and largely crystalline hafnia", "design": {"dopant": "Sr", "codopant": "Nb", "share": 75}, "added_cations_1e14_per_cm2": {"Nb": 5.44, "Sr": 1.81}, "method": "Learned potentials made this structure. NEP89 quenched the two films, and PET-MAD relaxed them, and then, with every mass set to 25 u, melted the middle of the stack at 5000 K, held it at 3200 K for 4.5 ps, cooled it to 1400 K in 9 ps and then to 100 K, and relaxed it. r²SCAN at 500 eV (PAW, Γ point, dipole correction) then relaxed it for up to 12 steps, towards 0.12 eV/Å. Atoms tagged 0 stayed where the potentials put them, and those tagged 2 moved as one body. The undoped stacks' and crystalline oxides' values were calculated beforehand in the DFT code, with the same PAW files. A threshold shift is the vacuum step of a blank, which is the same stack with a layer of HfO₂, less this stack's.", "check_against_measurements": "This method missed its check: for six elements, differences between mean shifts were 0.32 V off, where 0.25 was allowed and predicting no change gives 0.44. That supports a large change's direction, and not its size. The other quantities are unchecked. No measured shift was compared for Nb. Measured with Sr alone, in other stacks: the most negative of five caps of unknown dose (Kirsch et al., Applied Physics Letters, 2008), whose shifts were 0.25 to 0.6 V in size (Sivasubramani et al., VLSI Symposium 2007).", "limits": "There is no silicon channel, gate metal or fixed charge, and the layer was put at the interface by hand. The potentials have no explicit long-range electrostatics. PET-MAD's energies favour large dipoles more than r²SCAN's do, so it probably exaggerates differences between layers. The slab's free faces can set its gap. The melt's height is fixed by an assumed volume for each oxide, which the added thickness mostly repeats.", "note": "This is one small glass. Its step scatters from glass to glass by 0.6 to 1.2 V, depending on the layer, so only the mean of many is a prediction. A state's shares are as the DFT code divides it among the atoms, and another division would give other shares.", "zero_of_the_shifts": "The blank only adds HfO₂ to HfO₂, which should shift nothing, yet its vacuum step lies 0.26 ± 0.05 V from that of the stack with no layer, for an unknown cause. So the zero of these shifts is unsure by about that much, and those from the blank were mostly more negative than the measured ones.", "threshold_shift_of_all_cells_V": {"mean": -0.516, "standard_error": 0.071, "cells": 128, "mean_from_the_stack_with_no_layer": -0.252}, "r2SCAN": {"vacuum_step_hafnia_less_silica_eV": -0.454, "slab_gap_eV": 3.13, "highest_filled_state_shares": {"Si": 0.0, "O": 0.95, "Hf": 0.05, "Nb": 0.0, "Sr": 0.0}, "lowest_empty_state_shares": {"Si": 0.01, "O": 0.3, "Hf": 0.01, "Nb": 0.68, "Sr": 0.01}, "threshold_shift_V": -1.054, "largest_force_left_eV_per_angstrom": 0.165, "dopants": {"Nb": {"effective_coordination_number": 4.55, "oxygen_bond_angstrom": 1.911, "share_of_its_oxygens_on_Si": 0.42, "share_of_its_oxygens_on_Hf": 0.33}, "Sr": {"effective_coordination_number": 4.76, "oxygen_bond_angstrom": 2.505, "share_of_its_oxygens_on_Si": 0.88, "share_of_its_oxygens_on_Hf": 0.0}}, "Si_O_Si_bridges": 41, "oxygens_on_one_Si": 14, "O_O_bonds": 0}, "structure_from_the_learned_potentials": {"cell_angstrom": [10.5, 10.5, 30.0], "elements": "Si O O O O O O Si O Si O O Si O Si Si O O O O O O O Si O Si Si Si O Si O O Si O Si O O O Si Si O O O O O O Si Si O O O O O O Si Si O O O O O Si Si O O O O Si O Si O Si O Hf Hf O Hf Hf Hf O O Hf Hf O O Hf Hf O Hf O O O O O O O Hf O Hf Hf O O O Hf O O O O O O Hf O O Hf O O O Hf O O O Hf O O O Hf O Hf O O O O O O O Hf Hf O Hf Hf O O O O O O O O O O O Nb O O Sr Nb O O O Sr Nb O O Nb O O O Nb Nb", "tags": "0001010101010001011001101010100111000001011010011110001100101100101111101222212122212212112121222111122122112211111112222221122111212121122121111111111111111111111111111", "positions_angstrom": [[4.192, 7.309, 6.403], [10.113, 2.678, 7.079], [5.676, 0.878, 5.281], [4.016, 3.273, 9.909], [7.445, 2.252, 6.786], [1.506, 5.816, 13.5], [2.158, 2.069, 6.557], [6.531, 8.344, 11.65], [2.629, 6.923, 6.175], [9.667, 8.839, 11.25], [1.363, 6.406, 8.503], [2.264, 7.124, 11.052], [7.486, 5.762, 8.737], [6.693, 7.176, 8.624], [5.198, 10.013, 6.1], [8.361, 0.292, 9.898], [8.448, 8.192, 6.536], [7.755, 5.306, 10.269], [5.389, 3.22, 15.121], [10.499, 6.681, 6.136], [5.989, 3.708, 5.413], [1.846, 2.184, 11.109], [8.114, 4.968, 12.869], [3.377, 1.341, 7.353], [3.936, 2.694, 17.196], [1.363, 6.176, 6.876], [10.326, 10.064, 13.714], [5.959, 2.256, 6.163], [5.09, 1.71, 12.406], [1.162, 3.162, 7.239], [6.44, 9.789, 7.121], [2.678, 3.683, 14.975], [1.021, 6.765, 10.029], [8.123, 8.373, 11.286], [8.837, 1.728, 7.383], [5.156, 6.067, 6.043], [8.263, 9.516, 8.939], [6.666, 4.734, 7.783], [5.213, 7.354, 9.241], [8.705, 3.529, 13.441], [4.788, 8.552, 5.497], [3.242, 4.801, 11.835], [4.719, 5.898, 9.837], [4.737, 2.256, 7.263], [7.04, 0.59, 10.716], [1.644, 3.34, 8.794], [6.424, 5.077, 6.189], [7.016, 5.364, 11.756], [8.052, 10.291, 16.784], [1.782, 6.231, 16.116], [10.305, 3.683, 13.639], [8.926, 6.031, 8.054], [8.643, 1.626, 8.991], [3.774, 10.405, 6.769], [4.443, 4.584, 10.762], [4.017, 3.631, 15.926], [4.245, 7.67, 8.0], [7.83, 5.786, 5.688], [5.447, 8.445, 10.411], [1.404, 4.589, 6.552], [9.892, 9.588, 15.255], [6.844, 3.589, 15.775], [8.938, 6.659, 6.543], [8.978, 0.225, 6.771], [10.39, 8.772, 12.69], [2.813, 1.052, 8.85], [0.695, 5.375, 10.917], [2.632, 2.415, 9.766], [9.678, 10.438, 10.791], [1.965, 5.788, 12.007], [6.235, 9.532, 12.684], [8.029, 9.513, 7.329], [6.502, 0.698, 14.558], [9.479, 1.533, 24.293], [4.232, 9.366, 23.192], [0.733, 7.927, 24.716], [5.98, 1.531, 24.293], [0.412, 2.776, 18.591], [9.479, 6.782, 24.292], [5.938, 9.412, 19.072], [2.481, 8.25, 22.899], [7.729, 9.369, 23.195], [2.481, 6.779, 24.289], [4.118, 4.329, 21.06], [0.727, 5.486, 24.658], [0.73, 4.116, 23.19], [9.622, 5.565, 20.568], [7.725, 5.489, 24.665], [2.303, 0.774, 20.616], [0.554, 3.842, 16.705], [7.731, 2.681, 24.719], [9.46, 9.696, 19.049], [5.981, 3.002, 22.903], [0.629, 9.698, 21.088], [7.732, 7.93, 24.719], [4.23, 7.927, 24.718], [7.729, 4.119, 23.193], [2.306, 2.318, 19.209], [7.76, 8.404, 19.225], [5.928, 0.462, 20.564], [7.745, 9.608, 20.999], [2.48, 2.999, 22.898], [4.228, 2.678, 24.717], [4.068, 8.559, 19.367], [7.726, 0.24, 24.667], [9.468, 0.28, 22.708], [5.902, 4.369, 19.09], [2.303, 7.21, 18.999], [0.733, 2.678, 24.717], [2.476, 0.275, 22.707], [2.468, 5.709, 20.587], [9.524, 7.18, 19.343], [0.652, 8.852, 17.46], [4.247, 3.01, 19.163], [4.313, 7.71, 17.483], [0.835, 6.905, 20.979], [7.197, 6.966, 20.35], [0.731, 9.366, 23.191], [9.479, 8.254, 22.904], [5.976, 0.279, 22.707], [0.727, 0.237, 24.66], [4.23, 4.117, 23.19], [2.477, 5.525, 22.706], [9.468, 4.216, 19.051], [4.306, 6.882, 20.492], [5.981, 6.779, 24.292], [5.974, 5.528, 22.706], [5.882, 5.559, 20.654], [0.463, 1.715, 20.575], [0.823, 4.421, 20.944], [4.231, 0.236, 24.663], [7.664, 1.698, 20.827], [5.981, 8.252, 22.904], [4.17, 1.596, 20.736], [9.468, 5.529, 22.706], [7.601, 3.061, 19.184], [9.326, 0.589, 20.609], [9.48, 3.003, 22.904], [2.48, 1.53, 24.29], [0.684, 8.37, 19.545], [4.23, 5.485, 24.662], [2.457, 9.793, 19.268], [7.755, 4.436, 21.013], [9.726, 5.933, 15.372], [8.192, 2.468, 12.296], [7.84, 7.441, 17.369], [5.932, 1.79, 19.03], [2.992, 4.856, 18.732], [8.754, 0.126, 13.449], [4.309, 5.172, 16.386], [8.002, 3.062, 14.785], [10.09, 10.284, 17.186], [1.044, 0.511, 13.676], [7.468, 8.079, 14.694], [2.784, 1.932, 13.275], [6.672, 1.024, 12.576], [10.402, 7.911, 10.141], [5.797, 4.312, 11.61], [4.328, 9.597, 21.11], [10.177, 3.091, 10.794], [7.758, 9.933, 15.005], [7.313, 3.15, 17.201], [6.892, 5.246, 15.655], [8.07, 6.638, 15.772], [6.381, 6.795, 12.16], [9.186, 1.664, 18.711], [0.697, 1.202, 17.185], [3.156, 6.269, 17.367], [0.875, 4.778, 15.175]]}, "structure_after_r2SCAN": {"cell_angstrom": [10.5, 10.5, 30.0], "elements": "Si O O O O O O Si O Si O O Si O Si Si O O O O O O O Si O Si Si Si O Si O O Si O Si O O O Si Si O O O O O O Si Si O O O O O O Si Si O O O O O Si Si O O O O Si O Si O Si O Hf Hf O Hf Hf Hf O O Hf Hf O O Hf Hf O Hf O O O O O O O Hf O Hf Hf O O O Hf O O O O O O Hf O O Hf O O O Hf O O O Hf O O O Hf O Hf O O O O O O O Hf Hf O Hf Hf O O O O O O O O O O O Nb O O Sr Nb O O O Sr Nb O O Nb O O O Nb Nb", "tags": "0001010101010001011001101010100111000001011010011110001100101100101111101222212122212212112121222111122122112211111112222221122111212121122121111111111111111111111111111", "positions_angstrom": [[4.192, 7.309, 6.403], [10.113, 2.678, 7.079], [5.676, 0.878, 5.281], [3.987, 3.345, 9.856], [7.445, 2.252, 6.786], [1.158, 5.53, 13.487], [2.158, 2.069, 6.557], [6.457, 8.374, 11.635], [2.629, 6.923, 6.175], [9.613, 8.836, 11.288], [1.363, 6.406, 8.503], [2.077, 7.041, 11.172], [7.486, 5.762, 8.737], [6.693, 7.176, 8.624], [5.198, 10.013, 6.1], [8.319, 0.3, 9.879], [8.448, 8.192, 6.536], [7.665, 5.345, 10.29], [4.818, 3.13, 15.261], [10.499, 6.681, 6.136], [5.989, 3.708, 5.413], [1.994, 2.123, 11.167], [7.887, 5.041, 12.954], [3.377, 1.341, 7.353], [3.334, 2.492, 17.345], [1.363, 6.176, 6.876], [10.031, 10.259, 13.668], [5.959, 2.256, 6.163], [4.866, 1.703, 12.224], [1.162, 3.162, 7.239], [6.44, 9.789, 7.121], [2.184, 3.536, 15.117], [0.923, 6.668, 10.048], [8.059, 8.404, 11.325], [8.837, 1.728, 7.383], [5.156, 6.067, 6.043], [8.263, 9.516, 8.939], [6.666, 4.734, 7.783], [5.213, 7.354, 9.241], [8.27, 3.584, 13.58], [4.788, 8.552, 5.497], [3.132, 4.78, 11.862], [4.653, 5.948, 9.876], [4.737, 2.256, 7.263], [6.982, 0.575, 10.683], [1.644, 3.34, 8.794], [6.424, 5.077, 6.189], [6.888, 5.412, 11.745], [7.541, 10.175, 16.662], [1.307, 6.159, 16.139], [9.853, 3.576, 13.887], [8.926, 6.031, 8.054], [8.643, 1.626, 8.991], [3.774, 10.405, 6.769], [4.337, 4.622, 10.78], [3.468, 3.5, 16.138], [4.245, 7.67, 8.0], [7.83, 5.786, 5.688], [5.426, 8.504, 10.359], [1.404, 4.589, 6.552], [9.574, 9.905, 15.228], [6.269, 3.624, 15.86], [8.938, 6.659, 6.543], [8.978, 0.225, 6.771], [10.29, 8.893, 12.761], [2.813, 1.052, 8.85], [0.586, 5.234, 10.852], [2.637, 2.428, 9.761], [9.633, 10.442, 10.79], [1.764, 5.649, 12.042], [6.109, 9.52, 12.702], [8.029, 9.513, 7.329], [6.213, 0.74, 14.446], [8.786, 1.435, 24.461], [3.539, 9.268, 23.36], [0.04, 7.829, 24.885], [5.288, 1.433, 24.462], [-0.217, 2.656, 18.765], [8.786, 6.684, 24.46], [5.209, 9.425, 19.201], [1.788, 8.152, 23.068], [7.036, 9.271, 23.364], [1.788, 6.681, 24.457], [3.424, 4.202, 21.216], [0.034, 5.389, 24.827], [0.038, 4.018, 23.359], [8.97, 5.418, 20.756], [7.032, 5.391, 24.834], [1.645, 0.625, 20.776], [0.09, 3.759, 16.862], [7.039, 2.583, 24.887], [8.778, 9.619, 19.169], [5.288, 2.904, 23.072], [-0.067, 9.568, 21.236], [7.039, 7.832, 24.888], [3.537, 7.83, 24.886], [7.036, 4.021, 23.362], [1.662, 2.173, 19.385], [7.009, 8.362, 19.29], [5.265, 0.379, 20.722], [7.051, 9.504, 21.131], [1.788, 2.901, 23.067], [3.536, 2.58, 24.886], [3.41, 8.424, 19.584], [7.033, 0.142, 24.836], [8.776, 0.182, 22.876], [5.216, 4.242, 19.257], [1.585, 7.073, 19.1], [0.04, 2.58, 24.885], [1.783, 0.177, 22.875], [1.776, 5.572, 20.741], [8.682, 7.123, 19.703], [-0.11, 8.715, 17.571], [3.582, 2.879, 19.328], [3.725, 7.539, 17.72], [0.147, 6.767, 21.094], [6.082, 6.978, 20.17], [0.038, 9.268, 23.359], [8.786, 8.156, 23.072], [5.283, 0.181, 22.876], [0.034, 0.139, 24.829], [3.538, 4.019, 23.359], [1.784, 5.427, 22.874], [8.838, 4.109, 19.204], [3.499, 6.764, 20.755], [5.288, 6.681, 24.461], [5.282, 5.43, 22.874], [5.143, 5.442, 20.818], [-0.21, 1.581, 20.699], [0.145, 4.268, 21.138], [3.538, 0.138, 24.832], [7.022, 1.638, 20.968], [5.289, 8.154, 23.072], [3.512, 1.482, 20.893], [8.775, 5.431, 22.875], [6.931, 2.99, 19.296], [8.644, 0.476, 20.765], [8.787, 2.905, 23.072], [1.788, 1.432, 24.459], [-0.048, 8.239, 19.69], [3.537, 5.388, 24.83], [1.778, 9.633, 19.435], [7.066, 4.444, 21.142], [9.213, 5.762, 15.56], [7.87, 2.522, 12.4], [7.336, 7.44, 17.426], [5.303, 1.702, 19.174], [2.318, 4.713, 18.891], [8.452, 0.121, 13.282], [3.747, 5.006, 16.665], [7.43, 3.143, 14.846], [9.455, 10.245, 17.336], [0.578, 0.886, 13.392], [7.267, 8.018, 14.667], [2.789, 1.816, 13.426], [6.455, 1.059, 12.488], [10.321, 7.85, 10.209], [5.682, 4.347, 11.64], [3.642, 9.504, 21.281], [10.254, 2.567, 11.465], [7.448, 9.905, 14.836], [6.708, 3.19, 17.302], [6.292, 5.273, 15.704], [7.596, 6.576, 15.858], [6.251, 6.841, 12.124], [8.526, 1.557, 18.794], [0.148, 1.096, 17.406], [2.537, 6.152, 17.552], [0.439, 4.633, 15.308]]}, "run_times": ["melt and quench of 2 cells with the learned potential PET-MAD, 64 runs (169 atoms): 2,205 to 4,944 s each on 4 vCPUs (AMD EPYC, Intel Xeon).", "r²SCAN relaxation, 128 runs (169 atoms): 111 to 1,099 s each on 16 vCPUs (AMD EPYC, Intel Xeon).", "HSE06 single point, 4 runs (169 atoms): 455 to 618 s each on 16 vCPUs (AMD EPYC)."]}